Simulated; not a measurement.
{"material": "amorphous SiO₂/largely crystalline HfO₂ with an oxide layer of 75% Ce and 25% Eu", "family": "dipole layers between amorphous silica and largely crystalline hafnia", "design": {"dopant": "Eu", "codopant": "Ce", "share": 75}, "added_cations_1e14_per_cm2": {"Ce": 5.44, "Eu": 1.81}, "method": "Learned potentials made this structure. NEP89 quenched the two films, and PET-MAD relaxed them, and then, with every mass set to 25 u, melted the middle of the stack at 5000 K, held it at 3200 K for 4.5 ps, cooled it to 1400 K in 9 ps and then to 100 K, and relaxed it. r²SCAN in VASP at 420 eV (PAW, Γ point, dipole correction) then relaxed it for up to 12 steps, towards 0.12 eV/Å. Atoms tagged 0 stayed where the potentials put them, and those tagged 2 moved as one body. A threshold shift is the vacuum step of a blank, which is the same stack with a layer of HfO₂, less this stack's. The learned potential is poor for open 4f shells, so it melted Y in place of Eu, and only the DFT relaxation tells the two apart. There Eu is trivalent, with its 4f electrons held in the core, so their levels are left out of the gap. Our DFT code has no PAW file of Eu, Gd or Yb with 4f in the core, so VASP calculated these cells. The undoped ones are our DFT code's.", "check_against_measurements": "This method missed its check: for six elements, differences between mean shifts were 0.32 V off, where 0.25 was allowed and predicting no change gives 0.44. That supports a large change's direction, and not its size. The other quantities are unchecked. No measured shift was compared for Ce. No measured shift was compared for Eu.", "limits": "There is no silicon channel, gate metal or fixed charge, and the layer was put at the interface by hand. The potentials have no explicit long-range electrostatics. PET-MAD's energies favour large dipoles more than r²SCAN's do, so it probably exaggerates differences between layers. The slab's free faces can set its gap. The melt's height is fixed by an assumed volume for each oxide, which the added thickness mostly repeats.", "note": "This is one small glass. Its step scatters from glass to glass by 0.6 to 1.2 V, depending on the layer, so only the mean of many is a prediction. A state's shares are of its weight inside VASP's PAW spheres, and another division would give other shares.", "zero_of_the_shifts": "The blank only adds HfO₂ to HfO₂, which should shift nothing, yet its vacuum step lies 0.26 ± 0.05 V from that of the stack with no layer, for an unknown cause. So the zero of these shifts is unsure by about that much, and those from the blank were mostly more negative than the measured ones.", "threshold_shift_of_all_cells_V": {"mean": -0.483, "standard_error": 0.062, "cells": 123, "mean_from_the_stack_with_no_layer": -0.203}, "r2SCAN": {"vacuum_step_hafnia_less_silica_eV": -0.945, "slab_gap_eV": 1.233, "highest_filled_state_shares": {"Si": 0.0, "O": 0.92, "Hf": 0.06, "Ce": 0.02, "Eu": 0.0}, "lowest_empty_state_shares": {"Si": 0.0, "O": 0.0, "Hf": 0.0, "Ce": 1.0, "Eu": 0.0}, "threshold_shift_V": -1.197, "largest_force_left_eV_per_angstrom": 0.44, "dopants": {"Ce": {"effective_coordination_number": 5.55, "oxygen_bond_angstrom": 2.267, "share_of_its_oxygens_on_Si": 0.35, "share_of_its_oxygens_on_Hf": 0.71}, "Eu": {"effective_coordination_number": 5.3, "oxygen_bond_angstrom": 2.273, "share_of_its_oxygens_on_Si": 0.6, "share_of_its_oxygens_on_Hf": 0.3}}, "Si_O_Si_bridges": 41, "oxygens_on_one_Si": 14, "O_O_bonds": 0}, "structure_from_the_learned_potentials": {"cell_angstrom": [10.5, 10.5, 29.0], "elements": "Si Si O O O Si O Si Si O O Si O O Si O O O O O O Si O O Si Si Si Si O O O Si O O O O Si O Si O O O O O Si O O O Si O O Si O Si O O Si O O O Si O Si O O O O O Si O Si O Hf O Hf O O O O O O O O O Hf Hf Hf Hf O O O O O O O Hf Hf Hf O O O O O Hf Hf O O O O Hf O Hf O O O Hf O Hf Hf O Hf O O Hf O O O O Hf Hf Hf O Hf O O O O O Hf O Hf O O O Ce Ce O Ce O Eu O O Ce O Ce O O O O Ce O O Eu O O O O", "tags": "11010011101110000100101101000010011000100000001101111100010111110011101111111111112121212122211211222122222122221212212212121221212111212111122211111111111111111111111", "positions_angstrom": [[1.06, 4.714, 10.826], [5.587, 7.459, 9.306], [6.332, 1.3, 5.0], [3.405, 4.056, 13.107], [5.314, 8.679, 8.207], [4.929, 1.329, 5.854], [6.661, 0.98, 10.832], [8.646, 5.172, 9.821], [4.202, 8.523, 11.617], [9.841, 3.925, 6.727], [7.788, 5.26, 11.196], [1.293, 9.495, 10.799], [1.203, 3.092, 11.21], [1.359, 10.039, 5.247], [8.41, 9.022, 7.194], [3.289, 8.158, 5.427], [5.456, 6.79, 6.223], [10.066, 4.666, 10.31], [3.045, 9.826, 7.44], [9.927, 9.384, 6.765], [4.444, 6.388, 9.756], [8.284, 3.799, 7.189], [3.876, 7.407, 12.708], [0.825, 9.204, 12.298], [10.483, 0.13, 5.892], [5.264, 8.622, 15.801], [7.74, 1.018, 5.774], [6.879, 6.454, 6.918], [4.402, 2.863, 5.934], [0.426, 1.409, 6.762], [1.176, 0.589, 10.287], [3.821, 6.833, 6.206], [3.861, 0.31, 5.163], [7.512, 2.929, 12.278], [1.123, 5.526, 12.205], [8.003, 7.577, 6.589], [0.567, 2.962, 7.153], [3.082, 6.84, 7.684], [0.41, 2.031, 10.186], [7.867, 2.301, 6.761], [8.279, 9.181, 8.786], [9.19, 0.723, 5.021], [6.716, 6.516, 8.537], [3.444, 5.372, 5.58], [4.472, 10.071, 8.213], [1.948, 3.514, 6.579], [4.81, 9.954, 12.184], [4.414, 0.244, 9.697], [2.856, 9.693, 5.809], [5.646, 8.184, 10.756], [9.346, 1.781, 10.667], [3.321, 5.731, 8.839], [6.56, 5.175, 13.485], [7.998, 1.55, 11.609], [8.104, 3.951, 8.78], [0.556, 2.949, 8.771], [3.469, 4.04, 6.529], [0.262, 9.701, 16.165], [7.447, 10.14, 6.556], [8.758, 6.036, 16.214], [7.757, 4.492, 12.675], [4.339, 1.926, 11.854], [3.685, 2.462, 13.256], [9.079, 6.656, 9.246], [3.98, 4.497, 8.034], [5.157, 0.792, 7.387], [2.067, 5.288, 9.713], [0.276, 8.671, 9.78], [5.078, 0.684, 11.119], [7.414, 4.981, 6.493], [9.216, 8.2, 9.78], [8.614, 8.251, 11.272], [7.85, 6.562, 19.811], [9.316, 8.019, 20.462], [7.775, 3.012, 19.349], [2.369, 3.179, 20.401], [2.207, 1.925, 13.692], [9.395, 3.07, 20.423], [5.59, 10.47, 19.558], [8.123, 7.77, 18.201], [4.05, 3.57, 18.598], [7.868, 1.095, 18.596], [2.387, 9.594, 23.991], [6.256, 8.007, 20.134], [2.385, 2.91, 22.466], [3.135, 2.948, 16.874], [5.884, 8.159, 22.472], [7.246, 9.619, 18.577], [4.135, 6.756, 21.986], [5.906, 2.756, 20.357], [9.386, 9.59, 23.996], [7.634, 9.278, 22.179], [2.384, 1.534, 23.938], [9.748, 5.632, 19.591], [0.546, 1.745, 19.001], [4.137, 0.245, 23.563], [0.488, 7.323, 19.61], [8.78, 4.109, 15.869], [2.385, 6.784, 23.941], [0.635, 9.277, 22.176], [0.638, 6.757, 21.985], [0.107, 9.623, 18.933], [0.635, 4.028, 22.173], [5.885, 2.911, 22.466], [7.636, 0.243, 23.564], [2.383, 4.342, 23.992], [7.634, 6.758, 21.985], [2.17, 8.29, 20.383], [4.134, 1.506, 21.982], [7.636, 5.494, 23.565], [0.638, 1.506, 21.98], [9.385, 2.91, 22.466], [5.725, 9.053, 17.35], [5.886, 4.339, 23.995], [8.305, 9.872, 16.798], [4.135, 5.494, 23.567], [7.636, 1.506, 21.981], [2.31, 9.764, 16.125], [0.636, 5.493, 23.564], [9.386, 6.781, 23.939], [1.064, 0.236, 20.159], [4.136, 4.028, 22.178], [7.059, 4.886, 19.212], [9.385, 8.16, 22.47], [2.944, 0.266, 19.664], [4.138, 9.28, 22.174], [9.385, 1.53, 23.934], [9.408, 8.002, 14.392], [2.386, 8.16, 22.469], [3.602, 4.906, 19.987], [0.636, 0.245, 23.562], [9.211, 3.44, 17.837], [9.352, 7.947, 16.515], [1.114, 5.512, 14.928], [5.885, 9.588, 24.0], [2.057, 7.964, 15.168], [9.386, 4.34, 23.993], [10.244, 2.769, 15.439], [4.462, 1.6, 19.554], [0.464, 7.187, 17.57], [0.471, 3.919, 19.281], [5.886, 1.528, 23.933], [7.636, 4.028, 22.176], [5.882, 6.779, 23.941], [6.043, 1.123, 15.791], [7.944, 8.903, 13.145], [6.525, 8.976, 14.824], [2.432, 6.343, 16.688], [2.006, 1.232, 16.63], [4.585, 5.7, 13.954], [4.044, 6.451, 18.797], [4.656, 2.145, 14.556], [0.987, 3.737, 13.84], [3.563, 4.588, 15.82], [10.05, 0.979, 17.162], [1.558, 4.005, 17.548], [2.856, 8.625, 17.609], [4.704, 1.548, 17.439], [1.763, 5.577, 19.688], [4.169, 8.581, 19.336], [4.673, 7.138, 15.705], [4.247, 9.869, 15.436], [0.899, 7.383, 13.463], [7.221, 2.803, 15.906], [2.845, 8.872, 10.701], [9.07, 4.455, 13.671], [8.285, 0.467, 12.792]]}, "structure_after_r2SCAN": {"cell_angstrom": [10.5, 10.5, 29.0], "elements": "Si Si O O O Si O Si Si O O Si O O Si O O O O O O Si O O Si Si Si Si O O O Si O O O O Si O Si O O O O O Si O O O Si O O Si O Si O O Si O O O Si O Si O O O O O Si O Si O Hf O Hf O O O O O O O O O Hf Hf Hf Hf O O O O O O O Hf Hf Hf O O O O O Hf Hf O O O O Hf O Hf O O O Hf O Hf Hf O Hf O O Hf O O O O Hf Hf Hf O Hf O O O O O Hf O Hf O O O Ce Ce O Ce O Eu O O Ce O Ce O O O O Ce O O Eu O O O O", "tags": "11010011101110000100101101000010011000100000001101111100010111110011101111111111112121212122211211222122222122221212212212121221212111212111122211111111111111111111111", "positions_angstrom": [[1.072, 4.739, 10.772], [5.578, 7.463, 9.306], [6.332, 1.3, 5.0], [3.648, 4.182, 12.938], [5.314, 8.679, 8.207], [4.929, 1.329, 5.854], [6.791, 0.964, 10.911], [8.662, 5.208, 9.78], [4.204, 8.638, 11.592], [9.841, 3.925, 6.727], [7.818, 5.434, 11.149], [1.25, 9.591, 10.713], [1.277, 3.131, 11.19], [1.359, 10.039, 5.247], [8.41, 9.022, 7.194], [3.289, 8.158, 5.427], [5.456, 6.79, 6.223], [10.046, 4.649, 10.352], [3.045, 9.826, 7.44], [9.927, 9.384, 6.765], [4.44, 6.383, 9.768], [8.284, 3.799, 7.189], [3.818, 7.529, 12.684], [0.655, 9.408, 12.195], [10.483, 0.13, 5.892], [5.662, 8.883, 15.6], [7.74, 1.018, 5.774], [6.879, 6.454, 6.918], [4.402, 2.863, 5.934], [0.426, 1.409, 6.762], [1.239, 0.651, 10.195], [3.821, 6.833, 6.206], [3.861, 0.31, 5.163], [7.623, 3.138, 12.161], [1.268, 5.594, 12.1], [8.003, 7.577, 6.589], [0.567, 2.962, 7.153], [3.082, 6.84, 7.684], [0.456, 2.079, 10.176], [7.867, 2.301, 6.761], [8.279, 9.181, 8.786], [9.19, 0.723, 5.021], [6.716, 6.516, 8.537], [3.444, 5.372, 5.58], [4.472, 10.071, 8.213], [1.948, 3.514, 6.579], [4.754, 10.076, 12.158], [4.476, 0.228, 9.691], [2.856, 9.693, 5.809], [5.597, 8.237, 10.734], [9.421, 1.797, 10.682], [3.327, 5.733, 8.83], [6.922, 5.348, 13.596], [8.084, 1.695, 11.64], [8.104, 3.951, 8.78], [0.556, 2.949, 8.771], [3.469, 4.04, 6.529], [0.662, 10.062, 15.999], [7.447, 10.14, 6.556], [9.233, 6.355, 16.085], [7.992, 4.662, 12.621], [4.471, 2.085, 11.604], [4.004, 2.597, 13.077], [9.153, 6.658, 9.157], [3.98, 4.497, 8.034], [5.157, 0.792, 7.387], [2.009, 5.3, 9.6], [0.285, 8.717, 9.711], [5.177, 0.736, 11.067], [7.414, 4.981, 6.493], [9.234, 8.194, 9.736], [8.624, 8.258, 11.217], [8.228, 6.915, 19.597], [9.705, 8.384, 20.234], [8.146, 3.367, 19.126], [2.736, 3.591, 20.187], [2.608, 2.014, 13.706], [9.755, 3.421, 20.198], [5.975, 10.818, 19.288], [8.511, 8.105, 17.995], [4.458, 3.909, 18.459], [8.26, 1.433, 18.393], [2.767, 9.963, 23.746], [6.636, 8.369, 19.895], [2.765, 3.279, 22.22], [3.447, 3.296, 16.817], [6.264, 8.528, 22.226], [7.652, 9.948, 18.365], [4.515, 7.124, 21.74], [6.309, 3.09, 20.138], [9.766, 9.959, 23.75], [8.014, 9.646, 21.933], [2.764, 1.902, 23.692], [10.109, 5.979, 19.408], [0.984, 2.159, 18.831], [4.517, 0.613, 23.317], [0.883, 7.62, 19.472], [9.104, 4.466, 15.715], [2.765, 7.153, 23.695], [1.015, 9.646, 21.93], [1.018, 7.125, 21.739], [0.358, 10.129, 18.711], [1.015, 4.396, 21.927], [6.265, 3.279, 22.22], [8.016, 0.612, 23.318], [2.763, 4.711, 23.747], [8.013, 7.126, 21.739], [2.514, 8.707, 20.141], [4.514, 1.875, 21.736], [8.015, 5.862, 23.319], [1.018, 1.874, 21.734], [9.765, 3.278, 22.22], [6.134, 9.364, 17.13], [6.266, 4.707, 23.749], [8.674, 10.199, 16.57], [4.515, 5.863, 23.321], [8.016, 1.874, 21.736], [2.702, 10.196, 15.864], [1.016, 5.862, 23.318], [9.766, 7.149, 23.693], [1.434, 0.604, 19.959], [4.516, 4.397, 21.932], [7.423, 5.242, 19.034], [9.765, 8.528, 22.224], [3.318, 0.68, 19.484], [4.518, 9.649, 21.929], [9.765, 1.898, 23.689], [9.954, 8.178, 14.326], [2.766, 8.529, 22.223], [3.976, 5.274, 19.795], [1.016, 0.613, 23.316], [9.574, 3.803, 17.657], [9.796, 8.292, 16.394], [1.696, 5.795, 14.76], [6.265, 9.957, 23.754], [2.411, 8.339, 15.063], [9.766, 4.709, 23.747], [10.597, 3.129, 15.329], [4.862, 1.938, 19.365], [0.9, 7.576, 17.446], [0.855, 4.284, 19.144], [6.266, 1.897, 23.687], [8.016, 4.397, 21.93], [6.262, 7.148, 23.695], [6.432, 1.451, 15.624], [8.593, 9.184, 13.128], [6.938, 9.008, 14.606], [2.842, 6.734, 16.539], [2.352, 1.605, 16.454], [4.87, 5.84, 13.863], [4.312, 6.816, 18.552], [5.204, 2.344, 14.168], [1.373, 3.905, 13.771], [3.977, 4.774, 15.686], [10.428, 1.339, 17.039], [1.935, 4.457, 17.414], [3.25, 9.142, 17.399], [5.039, 1.879, 17.221], [2.132, 5.941, 19.575], [4.547, 8.979, 19.094], [4.954, 7.433, 15.592], [4.683, 10.158, 15.2], [1.469, 7.554, 13.266], [7.547, 3.182, 15.883], [2.772, 8.909, 10.752], [9.374, 4.604, 13.517], [8.414, 0.807, 12.964]]}, "run_times": ["melt and quench of 2 cells with the learned potential PET-MAD, 64 runs (167 atoms): 2,068 to 5,262 s each on 4 vCPUs (AMD EPYC, Intel Xeon).", "r²SCAN relaxation in VASP, 128 runs (167 atoms): 1,281 to 13,931 s each on 16 vCPUs (AMD EPYC, Intel Xeon).", "HSE06 single point in VASP, 4 runs (167 atoms): 1,666 to 3,541 s each on 16 vCPUs (AMD EPYC, Intel Xeon)."]}